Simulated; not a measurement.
{"material": "amorphous La₀.₅Y₀.₅O₁.₀₉N₀.₂₇ on 4H-SiC", "family": "amorphous insulators on GaN and silicon carbide", "design": {"channel": "4H-SiC", "host": "La", "guest": "Y", "share": 0.5, "nitrogen": 0.2}, "what": "one periodic stack of amorphous La₀.₅Y₀.₅O₁.₀₉N₀.₂₇ and 4H-SiC(0001), with two interfaces", "formula": "La19Y19C120H24N12O51Si120", "method": "Quenched from the melt with the learned potential PET-MAD, and partly relaxed in r²SCAN with the channel's inner planes held. The barriers use this stack's line-up, HSE06 edges for the channel, and dielectric-dependent PBE0 edges for the vibrating glass. The channel is two mirrored halves, whose backs are capped with hydrogen and face each other across a gap.", "check_against_measurements": {"summary": "Barriers for holes were compared with 18 photoemission values from three groups, mostly of simple oxides on GaN. A change of insulator within one group's values was 0.63 eV off, against 1.03 eV for predicting no change, but among the metal oxides alone it was hardly better than predicting no change. Barriers for electrons failed the same check (1.6 eV off, no better than no change), and oxynitrides, the interface's own dipole and the other properties are unchecked.", "properties": {"barrier for holes": {"bar": "missed, with an error in a change of 0.63 eV, where 0.5 was allowed and predicting no change gives 1.03", "least_change_taken_as_resolved": "0.65 eV"}}, "failed": {"barrier for electrons": "an error in a change of 1.63 eV, against a bar of 0.50 and 1.60 for predicting no change"}}, "known_limit": "Against 12 measured cases on GaN and SiC, ten of this method's conduction edges were within about 0.8 eV, as often high as low. MgO's was about 3 eV too low, and that of an oxide of Al and Ti 1.5 eV too high. So a change in the barrier for electrons between insulators was no better than predicting none.", "caveats": ["By our own rule, a cell is partly crystallised if its cations' strongest Bragg peak is over half a perfect crystal's. Glassy ones have 0.15 to 0.4 of it, and some lie between.", "The hybrid's gaps of these glasses can miss those of real films by about 2 eV either way. Silica's is 9.9 eV against a measured 8.9 (Afanas'ev and Stesmans, 2000), and MgO's barriers on GaN are 2.3 eV for holes and 0.1 for electrons, against a measured 1.2 and 2.8 (Supardan and colleagues, 2019)."], "quench_ps": 13.8, "partly_crystallised": false, "strongest_bragg_peak_of_the_cations": 0.246, "barriers_ev": {"electrons": -0.536, "holes": 0.96}, "r2scan_gap_at_one_k_point_ev": 0.901, "largest_force_left_ev_angstrom": 0.251, "structure_from_learned_potential": {"lattice_angstrom": [[9.228, 5.328, 0.0], [-9.228, 5.328, 0.0], [0.0, 0.0, 48.438]], "sites_fractional": [["Si", 0.0018, 0.4926, 0.5674], ["Si", 0.1578, 0.8233, 0.5671], ["Si", 0.0004, 0.9996, 0.5663], ["Si", 0.164, 0.3291, 0.5657], ["Si", 0.3343, 0.6706, 0.5665], ["Si", 0.3292, 0.1586, 0.5665], ["Si", 0.4995, 0.4998, 0.565], ["Si", 0.6647, 0.8295, 0.5653], ["Si", 0.4961, 0.9957, 0.5675], ["Si", 0.6746, 0.3293, 0.5657], ["Si", 0.8333, 0.6584, 0.5661], ["Si", 0.8261, 0.1571, 0.5659], ["C", 0.1647, 0.6622, 0.5534], ["C", 0.3281, 0.9926, 0.5539], ["C", 0.1674, 0.1645, 0.553], ["C", 0.332, 0.4997, 0.5533], ["C", 0.5003, 0.8332, 0.5529], ["C", 0.5004, 0.3295, 0.5545], ["C", 0.6674, 0.6632, 0.5529], ["C", 0.8322, 0.995, 0.5526], ["C", 0.6619, 0.1597, 0.5527], ["C", 0.8371, 0.4963, 0.5527], ["C", 0.9967, 0.8298, 0.5533], ["C", 0.9963, 0.326, 0.5531], ["Si", 0.1661, 0.6659, 0.5143], ["Si", 0.3322, 0.9984, 0.5144], ["Si", 0.1667, 0.1661, 0.5139], ["Si", 0.3329, 0.5003, 0.514], ["Si", 0.5, 0.8338, 0.5139], ["Si", 0.5, 0.3324, 0.5144], ["Si", 0.6671, 0.6663, 0.5138], ["Si", 0.8332, 0.9992, 0.5138], ["Si", 0.6655, 0.1651, 0.5139], ["Si", 0.8345, 0.4995, 0.5139], ["Si", 0.9994, 0.8327, 0.5142], ["Si", 0.9991, 0.3322, 0.5141], ["C", 0.1667, 0.5, 0.5009], ["C", 0.3333, 0.8333, 0.5009], ["C", 0.1667, 1.0, 0.5009], ["C", 0.3333, 0.3333, 0.5009], ["C", 0.5, 0.6667, 0.5009], ["C", 0.5, 0.1667, 0.5009], ["C", 0.6667, 0.5, 0.5009], ["C", 0.8333, 0.8333, 0.5009], ["C", 0.6667, 1.0, 0.5009], ["C", 0.8333, 0.3333, 0.5009], ["C", 0.0, 0.6667, 0.5009], ["C", 0.0, 0.1667, 0.5009], ["Si", 0.1667, 0.5, 0.4618], ["Si", 0.3333, 0.8333, 0.4618], ["Si", 0.1667, 1.0, 0.4618], ["Si", 0.3333, 0.3333, 0.4618], ["Si", 0.5, 0.6667, 0.4618], ["Si", 0.5, 0.1667, 0.4618], ["Si", 0.6667, 0.5, 0.4618], ["Si", 0.8333, 0.8333, 0.4618], ["Si", 0.6667, 1.0, 0.4618], ["Si", 0.8333, 0.3333, 0.4618], ["Si", 0.0, 0.6667, 0.4618], ["Si", 0.0, 0.1667, 0.4618], ["C", 0.1667, 0.6667, 0.4488], ["C", 0.3333, 0.0, 0.4488], ["C", 0.1667, 0.1667, 0.4488], ["C", 0.3333, 0.5, 0.4488], ["C", 0.5, 0.8333, 0.4488], ["C", 0.5, 0.3333, 0.4488], ["C", 0.6667, 0.6667, 0.4488], ["C", 0.8333, 0.0, 0.4488], ["C", 0.6667, 0.1667, 0.4488], ["C", 0.8333, 0.5, 0.4488], ["C", 0.0, 0.8333, 0.4488], ["C", 0.0, 0.3333, 0.4488], ["Si", 0.1667, 0.6667, 0.4098], ["Si", 0.3333, 0.0, 0.4098], ["Si", 0.1667, 0.1667, 0.4098], ["Si", 0.3333, 0.5, 0.4098], ["Si", 0.5, 0.8333, 0.4098], ["Si", 0.5, 0.3333, 0.4098], ["Si", 0.6667, 0.6667, 0.4098], ["Si", 0.8333, 0.0, 0.4098], ["Si", 0.6667, 0.1667, 0.4098], ["Si", 0.8333, 0.5, 0.4098], ["Si", 0.0, 0.8333, 0.4098], ["Si", 0.0, 0.3333, 0.4098], ["C", 1.0, 0.5, 0.3969], ["C", 0.1667, 0.8333, 0.3969], ["C", 0.0, 0.0, 0.3969], ["C", 0.1667, 0.3333, 0.3969], ["C", 0.3333, 0.6667, 0.3969], ["C", 0.3333, 0.1667, 0.3969], ["C", 0.5, 0.5, 0.3969], ["C", 0.6667, 0.8333, 0.3969], ["C", 0.5, 1.0, 0.3969], ["C", 0.6667, 0.3333, 0.3969], ["C", 0.8333, 0.6667, 0.3969], ["C", 0.8333, 0.1667, 0.3969], ["Si", 1.0, 0.5, 0.3578], ["Si", 0.1667, 0.8333, 0.3578], ["Si", 0.0, 0.0, 0.3578], ["Si", 0.1667, 0.3333, 0.3578], ["Si", 0.3333, 0.6667, 0.3578], ["Si", 0.3333, 0.1667, 0.3578], ["Si", 0.5, 0.5, 0.3578], ["Si", 0.6667, 0.8333, 0.3578], ["Si", 0.5, 1.0, 0.3578], ["Si", 0.6667, 0.3333, 0.3578], ["Si", 0.8333, 0.6667, 0.3578], ["Si", 0.8333, 0.1667, 0.3578], ["C", 0.1667, 0.6667, 0.3448], ["C", 0.3333, 0.0, 0.3448], ["C", 0.1667, 0.1667, 0.3448], ["C", 0.3333, 0.5, 0.3448], ["C", 0.5, 0.8333, 0.3448], ["C", 0.5, 0.3333, 0.3448], ["C", 0.6667, 0.6667, 0.3448], ["C", 0.8333, 0.0, 0.3448], ["C", 0.6667, 0.1667, 0.3448], ["C", 0.8333, 0.5, 0.3448], ["C", 0.0, 0.8333, 0.3448], ["C", 0.0, 0.3333, 0.3448], ["H", 0.1667, 0.6667, 0.3227], ["H", 0.3333, 0.0, 0.3227], ["H", 0.1667, 0.1667, 0.3227], ["H", 0.3333, 0.5, 0.3227], ["H", 0.5, 0.8333, 0.3227], ["H", 0.5, 0.3333, 0.3227], ["H", 0.6667, 0.6667, 0.3227], ["H", 0.8333, 0.0, 0.3227], ["H", 0.6667, 0.1667, 0.3227], ["H", 0.8333, 0.5, 0.3227], ["H", 0.0, 0.8333, 0.3227], ["H", 0.0, 0.3333, 0.3227], ["Si", 0.9964, 0.501, 0.9962], ["Si", 0.1688, 0.8364, 0.9998], ["Si", 0.0019, 0.0114, 0.997], ["Si", 0.169, 0.3432, 0.9973], ["Si", 0.3427, 0.6753, 0.0005], ["Si", 0.3333, 0.1687, 0.9993], ["Si", 0.5008, 0.5045, 0.9997], ["Si", 0.6698, 0.8431, 0.0002], ["Si", 0.5024, 0.0041, 0.0003], ["Si", 0.6637, 0.3348, 0.0039], ["Si", 0.8293, 0.6731, 0.998], ["Si", 0.8285, 0.1727, 0.0009], ["C", 0.1671, 0.6678, 0.0116], ["C", 0.3337, 0.003, 0.0131], ["C", 0.1691, 0.174, 0.0118], ["C", 0.3354, 0.5045, 0.0129], ["C", 0.5038, 0.8406, 0.0142], ["C", 0.4968, 0.3362, 0.0134], ["C", 0.6656, 0.6715, 0.0129], ["C", 0.836, 0.0075, 0.0131], ["C", 0.6637, 0.1695, 0.0149], ["C", 0.8333, 0.5058, 0.0121], ["C", 0.0004, 0.8388, 0.0113], ["C", 0.0002, 0.3388, 0.0123], ["Si", 0.1661, 0.6661, 0.0511], ["Si", 0.333, 0.0003, 0.0518], ["Si", 0.1666, 0.1678, 0.0509], ["Si", 0.3334, 0.5003, 0.0516], ["Si", 0.5007, 0.8345, 0.0523], ["Si", 0.4992, 0.3337, 0.0523], ["Si", 0.6665, 0.6675, 0.0516], ["Si", 0.8345, 0.0014, 0.0516], ["Si", 0.6662, 0.1669, 0.0529], ["Si", 0.8338, 0.501, 0.0515], ["Si", 0.9998, 0.8345, 0.0509], ["Si", 0.0008, 0.3348, 0.0511], ["C", 0.1667, 0.5, 0.0649], ["C", 0.3333, 0.8333, 0.0649], ["C", 0.1667, 1.0, 0.0649], ["C", 0.3333, 0.3333, 0.0649], ["C", 0.5, 0.6667, 0.0649], ["C", 0.5, 0.1667, 0.0649], ["C", 0.6667, 0.5, 0.0649], ["C", 0.8333, 0.8333, 0.0649], ["C", 0.6667, 1.0, 0.0649], ["C", 0.8333, 0.3333, 0.0649], ["C", 0.0, 0.6667, 0.0649], ["C", 0.0, 0.1667, 0.0649], ["Si", 0.1667, 0.5, 0.104], ["Si", 0.3333, 0.8333, 0.104], ["Si", 0.1667, 1.0, 0.104], ["Si", 0.3333, 0.3333, 0.104], ["Si", 0.5, 0.6667, 0.104], ["Si", 0.5, 0.1667, 0.104], ["Si", 0.6667, 0.5, 0.104], ["Si", 0.8333, 0.8333, 0.104], ["Si", 0.6667, 1.0, 0.104], ["Si", 0.8333, 0.3333, 0.104], ["Si", 0.0, 0.6667, 0.104], ["Si", 0.0, 0.1667, 0.104], ["C", 0.1667, 0.6667, 0.117], ["C", 0.3333, 0.0, 0.117], ["C", 0.1667, 0.1667, 0.117], ["C", 0.3333, 0.5, 0.117], ["C", 0.5, 0.8333, 0.117], ["C", 0.5, 0.3333, 0.117], ["C", 0.6667, 0.6667, 0.117], ["C", 0.8333, 0.0, 0.117], ["C", 0.6667, 0.1667, 0.117], ["C", 0.8333, 0.5, 0.117], ["C", 0.0, 0.8333, 0.117], ["C", 0.0, 0.3333, 0.117], ["Si", 0.1667, 0.6667, 0.156], ["Si", 0.3333, 0.0, 0.156], ["Si", 0.1667, 0.1667, 0.156], ["Si", 0.3333, 0.5, 0.156], ["Si", 0.5, 0.8333, 0.156], ["Si", 0.5, 0.3333, 0.156], ["Si", 0.6667, 0.6667, 0.156], ["Si", 0.8333, 0.0, 0.156], ["Si", 0.6667, 0.1667, 0.156], ["Si", 0.8333, 0.5, 0.156], ["Si", 0.0, 0.8333, 0.156], ["Si", 0.0, 0.3333, 0.156], ["C", 1.0, 0.5, 0.1688], ["C", 0.1667, 0.8333, 0.1688], ["C", 0.0, 0.0, 0.1688], ["C", 0.1667, 0.3333, 0.1688], ["C", 0.3333, 0.6667, 0.1688], ["C", 0.3333, 0.1667, 0.1688], ["C", 0.5, 0.5, 0.1688], ["C", 0.6667, 0.8333, 0.1688], ["C", 0.5, 1.0, 0.1688], ["C", 0.6667, 0.3333, 0.1688], ["C", 0.8333, 0.6667, 0.1688], ["C", 0.8333, 0.1667, 0.1688], ["Si", 1.0, 0.5, 0.2079], ["Si", 0.1667, 0.8333, 0.2079], ["Si", 0.0, 0.0, 0.2079], ["Si", 0.1667, 0.3333, 0.2079], ["Si", 0.3333, 0.6667, 0.2079], ["Si", 0.3333, 0.1667, 0.2079], ["Si", 0.5, 0.5, 0.2079], ["Si", 0.6667, 0.8333, 0.2079], ["Si", 0.5, 1.0, 0.2079], ["Si", 0.6667, 0.3333, 0.2079], ["Si", 0.8333, 0.6667, 0.2079], ["Si", 0.8333, 0.1667, 0.2079], ["C", 0.1667, 0.6667, 0.2209], ["C", 0.3333, 0.0, 0.2209], ["C", 0.1667, 0.1667, 0.2209], ["C", 0.3333, 0.5, 0.2209], ["C", 0.5, 0.8333, 0.2209], ["C", 0.5, 0.3333, 0.2209], ["C", 0.6667, 0.6667, 0.2209], ["C", 0.8333, 0.0, 0.2209], ["C", 0.6667, 0.1667, 0.2209], ["C", 0.8333, 0.5, 0.2209], ["C", 0.0, 0.8333, 0.2209], ["C", 0.0, 0.3333, 0.2209], ["H", 0.1667, 0.6667, 0.243], ["H", 0.3333, 0.0, 0.243], ["H", 0.1667, 0.1667, 0.243], ["H", 0.3333, 0.5, 0.243], ["H", 0.5, 0.8333, 0.243], ["H", 0.5, 0.3333, 0.243], ["H", 0.6667, 0.6667, 0.243], ["H", 0.8333, 0.0, 0.243], ["H", 0.6667, 0.1667, 0.243], ["H", 0.8333, 0.5, 0.243], ["H", 0.0, 0.8333, 0.243], ["H", 0.0, 0.3333, 0.243], ["O", 0.7089, 0.0643, 0.7706], ["N", 0.0044, 0.0253, 0.9619], ["O", 0.3453, 0.6866, 0.6002], ["La", 0.625, 0.0769, 0.812], ["Y", 0.7612, 0.4569, 0.9478], ["O", 0.8847, 0.3821, 0.6567], ["O", 0.1985, 0.0197, 0.6658], ["N", 0.2457, 0.8011, 0.9086], ["O", 0.8709, 0.1798, 0.8366], ["O", 0.4894, 0.015, 0.6605], ["N", 0.3701, 0.1323, 0.7242], ["O", 0.625, 0.8295, 0.8842], ["O", 0.607, 0.2641, 0.7888], ["La", 0.0881, 0.218, 0.8149], ["Y", 0.5686, 0.8908, 0.6339], ["N", 0.1743, 0.3593, 0.962], ["O", 0.0259, 0.7082, 0.8474], ["O", 0.1386, 0.8082, 0.601], ["Y", 0.2933, 0.2388, 0.6856], ["La", 0.8944, 0.1523, 0.7364], ["O", 0.2015, 0.3622, 0.6577], ["Y", 0.8397, 0.8322, 0.6221], ["Y", 0.2909, 0.9606, 0.6293], ["O", 0.8085, 0.1387, 0.599], ["O", 0.5399, 0.6286, 0.7686], ["La", 0.5975, 0.7014, 0.9331], ["N", 0.9793, 0.4991, 0.9609], ["O", 0.8485, 0.7048, 0.6584], ["La", 0.8071, 0.6531, 0.8721], ["Y", 0.6652, 0.2414, 0.6734], ["Y", 0.9983, 0.8423, 0.9423], ["La", 0.2865, 0.4091, 0.7509], ["La", 0.3366, 0.3365, 0.9337], ["La", 0.5357, 0.8373, 0.7502], ["N", 0.2424, 0.5859, 0.8441], ["N", 0.5281, 0.3468, 0.6637], ["O", 0.0758, 0.8247, 0.7205], ["O", 0.3547, 0.1448, 0.9042], ["O", 0.079, 0.1645, 0.7696], ["O", 0.0778, 0.0675, 0.8491], ["O", 0.3732, 0.9368, 0.8484], ["Y", 0.2345, 0.7678, 0.8193], ["O", 0.6722, 0.8512, 0.9671], ["O", 0.4838, 0.988, 0.6016], ["La", 0.9478, 0.9144, 0.6896], ["O", 0.0095, 0.4854, 0.601], ["O", 0.6596, 0.4841, 0.7237], ["O", 0.376, 0.4633, 0.7064], ["La", 0.2362, 0.5648, 0.6878], ["Y", 0.3617, 0.9984, 0.9385], ["La", 0.6065, 0.5747, 0.6824], ["Y", 0.0983, 0.6615, 0.7466], ["O", 0.4988, 0.5035, 0.5995], ["O", 0.3032, 0.3964, 0.799], ["O", 0.0982, 0.4446, 0.7383], ["Y", 0.3001, 0.9157, 0.6951], ["O", 0.3473, 0.171, 0.9654], ["Y", 0.332, 0.514, 0.6234], ["O", 0.9639, 0.2413, 0.8979], ["O", 0.3311, 0.1503, 0.601], ["Y", 0.974, 0.6006, 0.6341], ["O", 0.8348, 0.6496, 0.6001], ["O", 0.9449, 0.8669, 0.8986], ["N", 0.8126, 0.6679, 0.9628], ["O", 0.1651, 0.3305, 0.5994], ["O", 0.6147, 0.5414, 0.8395], ["O", 0.3692, 0.6899, 0.9675], ["Y", 0.7455, 0.6706, 0.7494], ["O", 0.4665, 0.8278, 0.8008], ["O", 0.47, 0.6729, 0.6563], ["O", 0.887, 0.6055, 0.7711], ["La", 0.1844, 0.9412, 0.874], ["N", 0.6454, 0.4867, 0.9074], ["Y", 0.5221, 0.3347, 0.6181], ["La", 0.7563, 0.4804, 0.8099], ["O", 0.1858, 0.7341, 0.6592], ["O", 0.1801, 0.8421, 0.9656], ["La", 0.171, 0.0141, 0.7528], ["La", 0.5399, 0.3206, 0.8733], ["Y", 0.3814, 0.743, 0.8802], ["O", 0.7999, 0.9729, 0.6519], ["O", 0.8038, 0.1794, 0.9683], ["La", 0.8667, 0.0271, 0.8742], ["O", 0.087, 0.1384, 0.7118], ["N", 0.3197, 0.7524, 0.722], ["O", 0.1936, 0.8301, 0.778], ["O", 0.502, 0.4945, 0.9657], ["La", 0.9946, 0.426, 0.8639], ["Y", 0.1966, 0.6068, 0.94], ["La", 0.9695, 0.2343, 0.6323], ["O", 0.0041, 0.0079, 0.6], ["La", 0.4573, 0.6094, 0.8176], ["O", 0.6603, 0.8221, 0.5993], ["Y", 0.5931, 0.2691, 0.7414], ["Y", 0.9662, 0.1969, 0.9433], ["N", 0.7689, 0.3952, 0.8545], ["O", 0.7167, 0.2083, 0.7151], ["N", 0.7746, 0.8686, 0.7272], ["O", 0.5105, 0.0118, 0.9673], ["O", 0.6909, 0.3305, 0.5992], ["O", 0.3529, 0.5733, 0.9123]]}, "structure_after_r2scan": {"lattice_angstrom": [[9.228, 5.328, 0.0], [-9.228, 5.328, 0.0], [0.0, 0.0, 48.438]], "sites_fractional": [["Si", 0.002, 0.4938, 0.5668], ["Si", 0.1585, 0.825, 0.5666], ["Si", 0.0021, 0.0019, 0.5656], ["Si", 0.1672, 0.3317, 0.5655], ["Si", 0.3334, 0.6709, 0.5657], ["Si", 0.3299, 0.1594, 0.5663], ["Si", 0.5008, 0.5003, 0.5644], ["Si", 0.6648, 0.8297, 0.5652], ["Si", 0.4966, 0.9964, 0.5669], ["Si", 0.675, 0.3307, 0.5654], ["Si", 0.8338, 0.6604, 0.5659], ["Si", 0.8255, 0.1568, 0.5661], ["C", 0.1644, 0.6632, 0.553], ["C", 0.3288, 0.9934, 0.5537], ["C", 0.169, 0.1665, 0.5528], ["C", 0.3335, 0.5011, 0.5529], ["C", 0.5008, 0.8338, 0.5527], ["C", 0.5009, 0.33, 0.5541], ["C", 0.6679, 0.6642, 0.5527], ["C", 0.8323, 0.9958, 0.5526], ["C", 0.663, 0.161, 0.5526], ["C", 0.8373, 0.4977, 0.5527], ["C", 0.9975, 0.8313, 0.553], ["C", 0.9969, 0.3262, 0.5534], ["Si", 0.1659, 0.666, 0.5141], ["Si", 0.3323, 0.9984, 0.5143], ["Si", 0.167, 0.1665, 0.5139], ["Si", 0.3332, 0.5005, 0.5139], ["Si", 0.5003, 0.8339, 0.5139], ["Si", 0.5001, 0.3323, 0.5143], ["Si", 0.6673, 0.6666, 0.5137], ["Si", 0.8331, 0.9993, 0.5139], ["Si", 0.6658, 0.1653, 0.5139], ["Si", 0.8346, 0.4998, 0.5139], ["Si", 0.9995, 0.8329, 0.5141], ["Si", 0.999, 0.3318, 0.5142], ["C", 0.1667, 0.5, 0.5009], ["C", 0.3333, 0.8333, 0.5009], ["C", 0.1667, 1.0, 0.5009], ["C", 0.3333, 0.3333, 0.5009], ["C", 0.5, 0.6667, 0.5009], ["C", 0.5, 0.1667, 0.5009], ["C", 0.6667, 0.5, 0.5009], ["C", 0.8333, 0.8333, 0.5009], ["C", 0.6667, 1.0, 0.5009], ["C", 0.8333, 0.3333, 0.5009], ["C", 0.0, 0.6667, 0.5009], ["C", 0.0, 0.1667, 0.5009], ["Si", 0.1667, 0.5, 0.4618], ["Si", 0.3333, 0.8333, 0.4618], ["Si", 0.1667, 1.0, 0.4618], ["Si", 0.3333, 0.3333, 0.4618], ["Si", 0.5, 0.6667, 0.4618], ["Si", 0.5, 0.1667, 0.4618], ["Si", 0.6667, 0.5, 0.4618], ["Si", 0.8333, 0.8333, 0.4618], ["Si", 0.6667, 1.0, 0.4618], ["Si", 0.8333, 0.3333, 0.4618], ["Si", 0.0, 0.6667, 0.4618], ["Si", 0.0, 0.1667, 0.4618], ["C", 0.1667, 0.6667, 0.4488], ["C", 0.3333, 0.0, 0.4488], ["C", 0.1667, 0.1667, 0.4488], ["C", 0.3333, 0.5, 0.4488], ["C", 0.5, 0.8333, 0.4488], ["C", 0.5, 0.3333, 0.4488], ["C", 0.6667, 0.6667, 0.4488], ["C", 0.8333, 0.0, 0.4488], ["C", 0.6667, 0.1667, 0.4488], ["C", 0.8333, 0.5, 0.4488], ["C", 0.0, 0.8333, 0.4488], ["C", 0.0, 0.3333, 0.4488], ["Si", 0.1667, 0.6667, 0.4098], ["Si", 0.3333, 0.0, 0.4098], ["Si", 0.1667, 0.1667, 0.4098], ["Si", 0.3333, 0.5, 0.4098], ["Si", 0.5, 0.8333, 0.4098], ["Si", 0.5, 0.3333, 0.4098], ["Si", 0.6667, 0.6667, 0.4098], ["Si", 0.8333, 0.0, 0.4098], ["Si", 0.6667, 0.1667, 0.4098], ["Si", 0.8333, 0.5, 0.4098], ["Si", 0.0, 0.8333, 0.4098], ["Si", 0.0, 0.3333, 0.4098], ["C", 1.0, 0.5, 0.3969], ["C", 0.1667, 0.8333, 0.3969], ["C", 0.0, 0.0, 0.3969], ["C", 0.1667, 0.3333, 0.3969], ["C", 0.3333, 0.6667, 0.3969], ["C", 0.3333, 0.1667, 0.3969], ["C", 0.5, 0.5, 0.3969], ["C", 0.6667, 0.8333, 0.3969], ["C", 0.5, 1.0, 0.3969], ["C", 0.6667, 0.3333, 0.3969], ["C", 0.8333, 0.6667, 0.3969], ["C", 0.8333, 0.1667, 0.3969], ["Si", 1.0, 0.5, 0.3578], ["Si", 0.1667, 0.8333, 0.3578], ["Si", 0.0, 0.0, 0.3578], ["Si", 0.1667, 0.3333, 0.3578], ["Si", 0.3333, 0.6667, 0.3578], ["Si", 0.3333, 0.1667, 0.3578], ["Si", 0.5, 0.5, 0.3578], ["Si", 0.6667, 0.8333, 0.3578], ["Si", 0.5, 1.0, 0.3578], ["Si", 0.6667, 0.3333, 0.3578], ["Si", 0.8333, 0.6667, 0.3578], ["Si", 0.8333, 0.1667, 0.3578], ["C", 0.1667, 0.6667, 0.3448], ["C", 0.3333, 0.0, 0.3448], ["C", 0.1667, 0.1667, 0.3448], ["C", 0.3333, 0.5, 0.3448], ["C", 0.5, 0.8333, 0.3448], ["C", 0.5, 0.3333, 0.3448], ["C", 0.6667, 0.6667, 0.3448], ["C", 0.8333, 0.0, 0.3448], ["C", 0.6667, 0.1667, 0.3448], ["C", 0.8333, 0.5, 0.3448], ["C", 0.0, 0.8333, 0.3448], ["C", 0.0, 0.3333, 0.3448], ["H", 0.1667, 0.6667, 0.3227], ["H", 0.3333, 0.0, 0.3227], ["H", 0.1667, 0.1667, 0.3227], ["H", 0.3333, 0.5, 0.3227], ["H", 0.5, 0.8333, 0.3227], ["H", 0.5, 0.3333, 0.3227], ["H", 0.6667, 0.6667, 0.3227], ["H", 0.8333, 0.0, 0.3227], ["H", 0.6667, 0.1667, 0.3227], ["H", 0.8333, 0.5, 0.3227], ["H", 0.0, 0.8333, 0.3227], ["H", 0.0, 0.3333, 0.3227], ["Si", 0.0011, 0.5024, 0.9961], ["Si", 0.1703, 0.8353, 0.9999], ["Si", 0.0019, 0.009, 0.9972], ["Si", 0.168, 0.3391, 0.9969], ["Si", 0.3426, 0.6732, 0.0003], ["Si", 0.3332, 0.1638, 0.9993], ["Si", 0.4984, 0.5001, 1.0], ["Si", 0.6698, 0.8447, 0.0003], ["Si", 0.5016, 0.0025, 0.0006], ["Si", 0.6641, 0.3325, 0.0099], ["Si", 0.8255, 0.6706, 0.9973], ["Si", 0.8301, 0.1749, 0.001], ["C", 0.1684, 0.6674, 0.0116], ["C", 0.3338, 0.0009, 0.0134], ["C", 0.1698, 0.1716, 0.0115], ["C", 0.3341, 0.5017, 0.0125], ["C", 0.503, 0.8389, 0.014], ["C", 0.4971, 0.3333, 0.0134], ["C", 0.6638, 0.6704, 0.0123], ["C", 0.8366, 0.0085, 0.0128], ["C", 0.6641, 0.1671, 0.0154], ["C", 0.8324, 0.5034, 0.0112], ["C", 0.9991, 0.8353, 0.0107], ["C", 0.0016, 0.3387, 0.0121], ["Si", 0.1671, 0.6659, 0.0511], ["Si", 0.3325, 0.9993, 0.052], ["Si", 0.1665, 0.1671, 0.0509], ["Si", 0.3331, 0.5001, 0.0515], ["Si", 0.5001, 0.8339, 0.0522], ["Si", 0.4981, 0.3329, 0.0531], ["Si", 0.6661, 0.668, 0.0515], ["Si", 0.8349, 0.0018, 0.0516], ["Si", 0.666, 0.1653, 0.0538], ["Si", 0.8343, 0.5012, 0.0523], ["Si", 0.9994, 0.8342, 0.0507], ["Si", 0.0018, 0.3347, 0.0511], ["C", 0.1667, 0.5, 0.0649], ["C", 0.3333, 0.8333, 0.0649], ["C", 0.1667, 1.0, 0.0649], ["C", 0.3333, 0.3333, 0.0649], ["C", 0.5, 0.6667, 0.0649], ["C", 0.5, 0.1667, 0.0649], ["C", 0.6667, 0.5, 0.0649], ["C", 0.8333, 0.8333, 0.0649], ["C", 0.6667, 1.0, 0.0649], ["C", 0.8333, 0.3333, 0.0649], ["C", 0.0, 0.6667, 0.0649], ["C", 0.0, 0.1667, 0.0649], ["Si", 0.1667, 0.5, 0.104], ["Si", 0.3333, 0.8333, 0.104], ["Si", 0.1667, 1.0, 0.104], ["Si", 0.3333, 0.3333, 0.104], ["Si", 0.5, 0.6667, 0.104], ["Si", 0.5, 0.1667, 0.104], ["Si", 0.6667, 0.5, 0.104], ["Si", 0.8333, 0.8333, 0.104], ["Si", 0.6667, 1.0, 0.104], ["Si", 0.8333, 0.3333, 0.104], ["Si", 0.0, 0.6667, 0.104], ["Si", 0.0, 0.1667, 0.104], ["C", 0.1667, 0.6667, 0.117], ["C", 0.3333, 0.0, 0.117], ["C", 0.1667, 0.1667, 0.117], ["C", 0.3333, 0.5, 0.117], ["C", 0.5, 0.8333, 0.117], ["C", 0.5, 0.3333, 0.117], ["C", 0.6667, 0.6667, 0.117], ["C", 0.8333, 0.0, 0.117], ["C", 0.6667, 0.1667, 0.117], ["C", 0.8333, 0.5, 0.117], ["C", 0.0, 0.8333, 0.117], ["C", 0.0, 0.3333, 0.117], ["Si", 0.1667, 0.6667, 0.156], ["Si", 0.3333, 0.0, 0.156], ["Si", 0.1667, 0.1667, 0.156], ["Si", 0.3333, 0.5, 0.156], ["Si", 0.5, 0.8333, 0.156], ["Si", 0.5, 0.3333, 0.156], ["Si", 0.6667, 0.6667, 0.156], ["Si", 0.8333, 0.0, 0.156], ["Si", 0.6667, 0.1667, 0.156], ["Si", 0.8333, 0.5, 0.156], ["Si", 0.0, 0.8333, 0.156], ["Si", 0.0, 0.3333, 0.156], ["C", 1.0, 0.5, 0.1688], ["C", 0.1667, 0.8333, 0.1688], ["C", 0.0, 0.0, 0.1688], ["C", 0.1667, 0.3333, 0.1688], ["C", 0.3333, 0.6667, 0.1688], ["C", 0.3333, 0.1667, 0.1688], ["C", 0.5, 0.5, 0.1688], ["C", 0.6667, 0.8333, 0.1688], ["C", 0.5, 1.0, 0.1688], ["C", 0.6667, 0.3333, 0.1688], ["C", 0.8333, 0.6667, 0.1688], ["C", 0.8333, 0.1667, 0.1688], ["Si", 1.0, 0.5, 0.2079], ["Si", 0.1667, 0.8333, 0.2079], ["Si", 0.0, 0.0, 0.2079], ["Si", 0.1667, 0.3333, 0.2079], ["Si", 0.3333, 0.6667, 0.2079], ["Si", 0.3333, 0.1667, 0.2079], ["Si", 0.5, 0.5, 0.2079], ["Si", 0.6667, 0.8333, 0.2079], ["Si", 0.5, 1.0, 0.2079], ["Si", 0.6667, 0.3333, 0.2079], ["Si", 0.8333, 0.6667, 0.2079], ["Si", 0.8333, 0.1667, 0.2079], ["C", 0.1667, 0.6667, 0.2209], ["C", 0.3333, 0.0, 0.2209], ["C", 0.1667, 0.1667, 0.2209], ["C", 0.3333, 0.5, 0.2209], ["C", 0.5, 0.8333, 0.2209], ["C", 0.5, 0.3333, 0.2209], ["C", 0.6667, 0.6667, 0.2209], ["C", 0.8333, 0.0, 0.2209], ["C", 0.6667, 0.1667, 0.2209], ["C", 0.8333, 0.5, 0.2209], ["C", 0.0, 0.8333, 0.2209], ["C", 0.0, 0.3333, 0.2209], ["H", 0.1667, 0.6667, 0.243], ["H", 0.3333, 0.0, 0.243], ["H", 0.1667, 0.1667, 0.243], ["H", 0.3333, 0.5, 0.243], ["H", 0.5, 0.8333, 0.243], ["H", 0.5, 0.3333, 0.243], ["H", 0.6667, 0.6667, 0.243], ["H", 0.8333, 0.0, 0.243], ["H", 0.6667, 0.1667, 0.243], ["H", 0.8333, 0.5, 0.243], ["H", 0.0, 0.8333, 0.243], ["H", 0.0, 0.3333, 0.243], ["O", 0.7197, 0.0996, 0.7661], ["N", 0.0035, 0.0191, 0.9619], ["O", 0.3396, 0.6861, 0.5992], ["La", 0.6687, 0.1228, 0.8111], ["Y", 0.7598, 0.4395, 0.9494], ["O", 0.8947, 0.3981, 0.6551], ["O", 0.2156, 0.0385, 0.666], ["N", 0.2708, 0.7795, 0.9075], ["O", 0.9107, 0.186, 0.8366], ["O", 0.5066, 0.0387, 0.6598], ["N", 0.3937, 0.1492, 0.7242], ["O", 0.6455, 0.7907, 0.8856], ["O", 0.6449, 0.304, 0.7877], ["La", 0.1273, 0.2234, 0.8164], ["Y", 0.5932, 0.9203, 0.633], ["N", 0.1679, 0.349, 0.9612], ["O", 0.979, 0.657, 0.8531], ["O", 0.1395, 0.8113, 0.6006], ["Y", 0.3074, 0.2612, 0.6845], ["La", 0.9209, 0.1852, 0.736], ["O", 0.2141, 0.3787, 0.6575], ["Y", 0.8474, 0.842, 0.6217], ["Y", 0.2958, 0.961, 0.6288], ["O", 0.8045, 0.1354, 0.5996], ["O", 0.5578, 0.6495, 0.7679], ["La", 0.5953, 0.6886, 0.938], ["N", 0.9854, 0.5062, 0.9608], ["O", 0.8655, 0.7236, 0.6583], ["La", 0.778, 0.6415, 0.8785], ["Y", 0.6812, 0.2656, 0.6731], ["Y", 0.9989, 0.8343, 0.9438], ["La", 0.3054, 0.4296, 0.7505], ["La", 0.3289, 0.3086, 0.9333], ["La", 0.5605, 0.863, 0.7487], ["N", 0.2802, 0.6156, 0.8418], ["N", 0.5401, 0.3684, 0.6633], ["O", 0.0971, 0.8463, 0.7205], ["O", 0.3393, 0.1107, 0.9042], ["O", 0.0944, 0.1802, 0.7712], ["O", 0.0871, 0.0488, 0.8504], ["O", 0.3942, 0.0027, 0.8437], ["Y", 0.3032, 0.8116, 0.8166], ["O", 0.6765, 0.8616, 0.967], ["O", 0.4856, 0.9899, 0.6011], ["La", 0.9651, 0.9343, 0.6889], ["O", 0.0091, 0.4864, 0.6005], ["O", 0.683, 0.5023, 0.7237], ["O", 0.392, 0.4817, 0.7062], ["La", 0.2633, 0.595, 0.6853], ["Y", 0.3645, 0.9767, 0.9379], ["La", 0.624, 0.5938, 0.6823], ["Y", 0.1201, 0.6813, 0.7463], ["O", 0.5031, 0.5043, 0.5989], ["O", 0.3365, 0.4047, 0.7988], ["O", 0.11, 0.4594, 0.7419], ["Y", 0.3209, 0.9419, 0.695], ["O", 0.3531, 0.1633, 0.9656], ["Y", 0.3475, 0.529, 0.6227], ["O", 0.9669, 0.234, 0.8983], ["O", 0.3323, 0.1507, 0.6007], ["Y", 0.9816, 0.613, 0.6323], ["O", 0.8362, 0.655, 0.5999], ["O", 0.9605, 0.8632, 0.9002], ["N", 0.8022, 0.6571, 0.9619], ["O", 0.1761, 0.3405, 0.5993], ["O", 0.6198, 0.5272, 0.8413], ["O", 0.3685, 0.6839, 0.9669], ["Y", 0.7652, 0.689, 0.7491], ["O", 0.5124, 0.8582, 0.8024], ["O", 0.4846, 0.6939, 0.6557], ["O", 0.9113, 0.6386, 0.7723], ["La", 0.1806, 0.9057, 0.8735], ["N", 0.6641, 0.4361, 0.9073], ["Y", 0.5222, 0.3347, 0.618], ["La", 0.7901, 0.5103, 0.8117], ["O", 0.2003, 0.7523, 0.6578], ["O", 0.184, 0.8427, 0.9657], ["La", 0.1937, 0.0347, 0.752], ["La", 0.5368, 0.2717, 0.8694], ["Y", 0.3973, 0.7046, 0.8819], ["O", 0.8195, 0.9927, 0.6513], ["O", 0.8065, 0.1934, 0.9684], ["La", 0.8904, 0.0238, 0.8737], ["O", 0.1092, 0.1603, 0.7127], ["N", 0.3389, 0.771, 0.721], ["O", 0.2275, 0.8466, 0.7775], ["O", 0.497, 0.4775, 0.9661], ["La", 0.9762, 0.415, 0.8633], ["Y", 0.1968, 0.5773, 0.9394], ["La", 0.9798, 0.2529, 0.6306], ["O", 0.0086, 0.0134, 0.5993], ["La", 0.4873, 0.6196, 0.8161], ["O", 0.6617, 0.8228, 0.5994], ["Y", 0.621, 0.2863, 0.7416], ["Y", 0.9573, 0.1816, 0.9435], ["N", 0.748, 0.3274, 0.8472], ["O", 0.7465, 0.2373, 0.7134], ["N", 0.7886, 0.8819, 0.7262], ["O", 0.5177, 0.017, 0.9677], ["O", 0.6906, 0.3326, 0.599], ["O", 0.3586, 0.5387, 0.9127]]}, "definitions": "The barrier for holes is the channel's valence edge less the insulator's, and that for electrons is the insulator's conduction edge less the channel's. By our own rule, the glass's valence edge passes over one filled level for every 20 anions, which in oxides usually puts it 0.2 to 0.7 eV under the highest, and with nitrogen can put it further. Its conduction edge passes over up to as many empty levels that are spread over fewer than ten atoms.", "run_times": ["r²SCAN and HSE06 on the channel's crystal (8 atoms): 8 s on 16 vCPUs (Intel Xeon).", "melt, quench and vibrations of the glass with PET-MAD, 6 runs (95 atoms): 1,228 to 1,261 s each on 4 vCPUs (AMD EPYC).", "r²SCAN relaxation of the glass in the DFT code, 6 runs (95 atoms): 163 to 711 s each on 16 vCPUs (AMD EPYC, Intel Xeon).", "levels of the glass in the DFT code, once with HSE06 and twice with dielectric-dependent PBE0, 6 runs (95 atoms): 277 to 1,342 s each on 16 vCPUs (AMD EPYC, Intel Xeon).", "melt and quench of the insulator on the channel with PET-MAD, 10 runs (269 atoms): 788 to 1,867 s each on 16 vCPUs (AMD EPYC, Intel Xeon).", "r²SCAN relaxation of the stack in the DFT code, 10 runs (365 atoms): 252 to 620 s each on 16 vCPUs (AMD EPYC, Intel Xeon)."]}